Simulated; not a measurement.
{"formula": "Ir3Sn7", "space_group": "Im-3m", "property": "lattice thermal conductivity", "of": {"temperature_K": 600}, "method": {"name": "the phonons' Boltzmann equation with three-phonon, four-phonon and isotope scattering but none by electrons, and wave-like tunnelling between branches, on forces from r²SCAN", "program": "The DFT code, phono3py 4.13 and FourPhonon 1.3, with our own scripts for the force constants", "known_error": "In our test of r²SCAN near 300 K on 44 crystals that are bonded in three dimensions, it lay typically 13% above single crystals' measured values and 50% above polycrystals', and one in ten was off by a factor of 2. None of those was a metal or a magnet, or held hydrogen."}, "notes": ["The conductivity is a mean over directions, for the perfect lattice as it is at 0 K, whether or not that survives to this temperature.", "The force constants were fitted to the forces in 34 randomly displaced supercells, without the long-range forces of Born charges, which need a gap.", "In r²SCAN the crystal has no gap, or one of under 0.1 eV. Heat that electrons carry, which is most of a good metal's, is left out, and so is their scattering of phonons. In our test, InAs, InSb and black phosphorus, whose calculated gaps are under 0.1 eV, came within 13% of their measured conductivities. Cu, TiC and θ-TaN came within 15% of the lattice's part in published calculations that have that scattering, but W was 4 times as high. Al was about 2 to 3.5 times as high as published even without it. TiN, HfN, TaC and NbC, which were checked for their high values, were 4 to 9 times as high as published lattice parts.", "The strongest bonds set the cubic forces' share, which says little of a loosely held atom.", "The carriers' medians are weighted by the heat that each mode carries, and that of the free path needn't be the product of the other two. These medians follow whichever modes still carry the heat, so more scattering can raise them.", "Branches are counted from the lowest at each wavevector.", "The phonons' mesh has 343 wavevectors, and a listed mode's share of the heat is that of all its equivalent wavevectors together. The modes nearest Γ also stand for the longer waves that the mesh misses, so their shares, and those of the lowest frequencies, depend on the mesh.", "Tunnelling between branches is in the conductivity, and is left out of the shares of the heat and of the medians. Tunnelling isn't calculated again for any figure in grains, with one isotope or without four-phonon scattering.", "The grains' walls are taken to scatter every phonon.", "The heat capacity and the diffusivity too are the vibrations' alone.", "The supercells' electrons are smeared by 0.2 eV, which weakens any anomaly that comes from the Fermi surface.", "Wavevectors q are in the reciprocal axes of the conventional cell.", "The values leave out spin–orbit coupling.", "The remaining notes are on the crystal's structure and ground state.", "r²SCAN puts grey tin, the reference for Sn, about 0.1 eV per atom too far below white tin, the metal (against the real difference in Mehl et al., arXiv:2010.07168). So a metal's formation energy can be about 0.1 eV too high for each Sn atom, as our fit to measured intermetallics also finds, with a wide scatter. That changes its energy above the hull only where elemental Sn is a competing phase."], "values": {"conductivity_W_per_m_K": 2.1, "isotopically_pure_conductivity_W_per_m_K": 2.1, "conductivity_in_100_nm_grains_W_per_m_K": 1.6, "lattice_thermal_diffusivity_mm2_per_s": 1.1, "isochoric_heat_capacity_MJ_per_m3_K": 1.96, "heat_carriers": {"median_free_path_nm": 21, "median_speed_km_per_s": 2.3, "median_lifetime_ps": 6.4, "percent_of_heat_capacity_that_carries_half_the_heat": 0.82}, "frequency_below_which_heat_is_carried_cm-1": {"50%": 45, "90%": 109}, "percent_of_heat_by_frequency_cm-1": {"0 to 20": 16, "20 to 40": 26, "40 to 60": 20, "60 to 80": 17, "80 to 100": 8, "100 to 120": 5, "120 to 140": 3, "over 140": 4}, "percent_of_heat_by_branch": {"1": 19, "2": 24, "3": 22, "4": 6, "5": 1, "6": 1, "7 to 60": 28}, "modes_that_carry_the_most_heat": [{"branch": 3, "at": "q = (1/7, 1/7, 0)", "equivalent_wavevectors": 12, "frequency_cm-1": 31, "speed_km_per_s": 4.3, "lifetime_ps": 18, "percent_of_heat": 11.7}, {"branch": 2, "at": "q = (1/7, 1/7, 0)", "equivalent_wavevectors": 12, "frequency_cm-1": 18, "speed_km_per_s": 2.5, "lifetime_ps": 44, "percent_of_heat": 9.3}, {"branch": 1, "at": "q = (1/7, 1/7, 0)", "equivalent_wavevectors": 12, "frequency_cm-1": 18, "speed_km_per_s": 2.4, "lifetime_ps": 35, "percent_of_heat": 7.2}, {"branch": 3, "at": "q = (2/7, 1/7, 1/7)", "equivalent_wavevectors": 24, "frequency_cm-1": 53, "speed_km_per_s": 4.0, "lifetime_ps": 6.4, "percent_of_heat": 5.3}, {"branch": 8, "at": "q = (3/7, 2/7, 1/7)", "equivalent_wavevectors": 48, "frequency_cm-1": 77, "speed_km_per_s": 3.3, "lifetime_ps": 4.5, "percent_of_heat": 4.4}, {"branch": 4, "at": "q = (3/7, 1/7, 0)", "equivalent_wavevectors": 24, "frequency_cm-1": 67, "speed_km_per_s": 3.7, "lifetime_ps": 5.9, "percent_of_heat": 3.8}, {"branch": 2, "at": "q = (2/7, 1/7, 1/7)", "equivalent_wavevectors": 24, "frequency_cm-1": 30, "speed_km_per_s": 2.3, "lifetime_ps": 12, "percent_of_heat": 3.5}, {"branch": 1, "at": "q = (2/7, 1/7, 1/7)", "equivalent_wavevectors": 24, "frequency_cm-1": 30, "speed_km_per_s": 2.3, "lifetime_ps": 12, "percent_of_heat": 3.1}], "heat_capacity_weighted_anharmonic_linewidth_percent_of_frequency": 2.6, "cubic_forces_at_classical_thermal_displacements_percent_of_harmonic": 23, "four_phonon_percent_of_heat_carrying_phonons_scattering": 7, "tunnelling_percent_of_conductivity": 15}, "structure": {"cell": {"a": 9.428}, "sites": [["Ir", "12e", 0.342, 0, 0], ["Sn", "12d", 0.25, 0, 0.5], ["Sn", "16f", 0.1648, 0.1648, 0.1648]], "relaxed_in": "r²SCAN", "starting_structure": "a measured one from the Crystallography Open Database"}, "ground_state": {"method": "r²SCAN", "program": "dft", "energy_above_hull_meV_per_atom": 23, "magnetic_order": "none"}, "notes_on_the_results": {"notes": ["The conductivity would be 8% higher without four-phonon scattering, and unchanged in the relaxation-time approximation.", "Our own correction for the longest sound waves, which phono3py's mesh samples poorly, gives 13% of the conductivity.", "A separate calculation of its harmonic spectrum, by frozen waves, found no imaginary mode at its own wavevectors.", "The remaining notes are on the crystal's structure and ground state.", "Spin–orbit coupling takes the ground state's density of states at the Fermi level from 0.09 to 0.18 per eV per atom."]}, "run_times": {"this_property": ["Drawing of randomly displaced supercells: 1 s on 4 vCPUs (AMD EPYC).", "r²SCAN single point, 38 runs: from 33 s (60 atoms, 18 k-points) to 2.9 min (100 atoms, 36 k-points) on 16 vCPUs, summing to 46 min.", "phono3py and FourPhonon, phonon Boltzmann transport with three-phonon scattering and randomly sampled four-phonon processes, after a fit of force constants to given forces (20 atoms, 343 three-phonon q-points): 85 s on 16 vCPUs (AMD EPYC).", "Together these used 13 vCPU-hours."]}}